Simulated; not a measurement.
{"formula": "EuMoO4F", "space_group": "P2_1/c", "property": "vacancy", "of": {"defect": "O vacancy", "site": ["O", "4e", 0.4969, 0.071, 0.6648], "charge": 0}, "method": {"name": "r²SCAN supercell, relaxed in a fixed cell", "program": "dft", "known_error": "In 25 pure metals the vacancy's energy was 0.3 eV from the measured one on average and up to 1.1 eV off, and O's in twelve oxides 0.8 eV and up to 1.9; no alloy or metallic compound was checked, and of magnetic compounds only two oxides, whose O vacancies were 0.3 and 0.9 eV too high."}, "notes": ["It is in a ferromagnetic supercell of 84 atoms that repeats every 10.1 Å.", "Without a U, a semilocal functional misjudges the 4f shell of Eu. So a vacancy that changes the number of 4f electrons may be 1 eV or more off, and in an oxide one that adds to them is probably too cheap.", "This functional tends to spread electrons that may really be localised, with a distortion and a deep level, and no starting structure was made to localise a single one.", "Only the neutral defect was calculated, though in a crystal with a gap a charged one may cost less.", "An element's sites are numbered in the order in which the structure lists them.", "The remaining notes are on the crystal's structure and ground state.", "r²SCAN puts Eu's filled 4f levels too high, which narrows the gap of a compound of divalent Eu or closes it, and its volume can be 5% too small. It also binds trivalent Eu too weakly, by about 0.6 eV for each Eu atom beyond its usual error, in our test against measurement.", "Beside the open 4f shell of trivalent Ce, Eu or Yb, the gap in r²SCAN usually opens at the 4f levels, and was 4 to 8 times too narrow in our tests on five oxides.", "r²SCAN can choose the wrong magnetic order, or give one to a crystal that really has none."], "caution": "The crystal's structure or ground state is in some doubt; see the notes after the results.", "values": {"formation_energy_with_its_atom_put_in_its_element_eV": -0.39, "the_same_with_no_atom_moved_eV": 4.02, "element_as": "O₂ molecules", "change_of_net_moment_muB": 2.0}, "structure": {"cell": {"a": 5.287, "b": 12.452, "c": 6.737, "beta": 112.89}, "sites": [["Eu", "4e", 0.1373, 0.0541, 0.2982], ["Mo", "4e", 0.424, 0.1423, 0.8699], ["O", "4e", 0.2039, 0.0636, 0.9638], ["O", "4e", 0.2673, 0.6558, 0.411], ["O", "4e", 0.3047, 0.2275, 0.2896], ["O", "4e", 0.4969, 0.071, 0.6648], ["F", "4e", 0.0387, 0.5985, 0.9554]], "relaxed_in": "r²SCAN", "starting_structure": "a calculated one from the Materials Project"}, "ground_state": {"method": "r²SCAN", "program": "dft", "energy_above_hull_meV_per_atom": 0, "magnetic_order": "ferromagnetic", "kind_of_order_is_decided_in_this_method": false}, "notes_on_the_results": {"notes": ["Of the sites that DFT relaxed, the cheapest is O4. Since its energy is below zero, the perfect crystal would give up some O to the element.", "Relaxing moves the nearest atom, Mo, by 0.02 Å outwards. The distances that shorten by 0.4 Å or more, to under 3.6 Å, are 1 F–Mo from 2.63 to 1.94 Å, 1 Eu–F from 4.85 to 2.48 Å, 1 F–Mo from 4.06 to 2.45 Å, 1 F–O from 3.77 to 2.55 Å, 1 F–F from 5.29 to 2.58 Å, 1 F–O from 4.81 to 2.80 Å and 8 more, which may include new bonds. Further out, 2 F move by 2.1 to 2.9 Å.", "The crystal's gap in r²SCAN is 0.78 eV, and the vacancy leaves 37.0 electrons in it, about 0.5 eV above the valence band (from 0.2 to 0.7 eV in this cell), and 2.0 electrons in the conduction band or near it. Further filled levels lie up to about 0.1 eV above the valence band. Electrons or holes crowd the band of so small a cell, and an estimate of that, 1.19 eV, has been taken off the energy. Even so, the vacancy's energy can lie 0.5 eV from a lone one's.", "A learned potential (PET-OMat) gave DFT its first guesses. It also pushed the atoms around this vacancy to look for other minima, and the lowest that it reached in that way led DFT to the same energy as another starting structure. Also relaxed: O1, 0.03 eV higher (its largest move is F's 2.69 Å, its shortest new contact is F–Mo at 1.95 Å and its highest filled level lies about 1.4 eV above the valence band); O2 from its first guess, whose vacancy moves to a neighbouring O3 site, 0.08 eV higher; O4 from the undistorted crystal, 0.15 eV higher (its largest move is F's 2.43 Å, its shortest new contact is Mo–O at 2.05 Å and its highest filled level lies about 1.4 eV above the valence band); O2 from a pushed guess, 0.63 eV higher.", "The remaining notes are on the crystal's structure and ground state.", "Its Eu has a moment of about 6 μB, which marks it as trivalent, or nearly so. The real trivalent ion has no moment in its ground state, since its orbital moment, which is left out here, cancels its spin. r²SCAN also puts its one empty majority-spin 4f level at or just above the Fermi level, which closes any real gap or makes it far too narrow.", "The magnetic order is undecided, since the lowest states are too close to rank with confidence.", "The gap depends on the order: in r²SCAN and on the same k-points, another state, with opposed spins and no net moment, has a gap that is 0.09 eV wider."]}, "run_times": {"this_property": ["The learned potential PET-OMat, relaxations of a supercell with a vacancy (83 atoms, 4 defect positions): 3.3 min on 16 vCPUs (AMD EPYC).", "r²SCAN relaxation in a fixed cell, 9 runs (8 k-points, spin-polarised): from 2.1 min (84 atoms, 5 steps) to 7.0 min (83 atoms, 26 steps) on 16 vCPUs (AMD EPYC), summing to 37 min.", "r²SCAN single point, 17 runs (spin-polarised): from 18 s (28 atoms, 24 k-points) to 6.2 min (83 atoms, 36 k-points) on 16 vCPUs (AMD EPYC), summing to 36 min.", "Together these used 20 vCPU-hours.", "Its runs, timed or not, include those on the perfect crystal, but not any shared ones behind its element's energy."]}}